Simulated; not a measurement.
{"formula": "TiNi9As2", "space_group": "P4/mmm", "property": "optical response and colour of a metal", "method": {"name": "r²SCAN", "program": "dft", "known_error": "In our tests on 21 metals, its reflectance near 633 nm missed the measured one by 4 percentage points in the median, but by 19 to 28 in copper, TiN and AuAl₂, and in an earlier test by 38 in VN."}, "notes": ["The spectrum is that of independent particles, without local fields or spin–orbit coupling. The free electrons' damping isn't calculated, but taken as 0.1 eV. The transitions between bands are smeared by 0.1 eV, and their lifetimes, which would smooth peaks and dips, are left out.", "A reflectance is a flat surface's at normal incidence, and the colour is that of its mirror reflection in daylight. They and ε are means over polarisations. The film is free-standing and has that mean ε, and the sunlight is AM1.5G. The sphere is far smaller than the wavelength, and a value for a range is a mean over photon energy.", "These are the figures of the magnetic order that is given, and can change much with that order. The plasma energy and colour can be far off if the moments are false.", "The lowest plasmon is taken as the first energy at which ε₁ rises through zero with an ε₂ under 2, or under 5 if that zero is sharp. The strongest peak of energy loss can lie far higher. Over 8 eV ε₁ often grazes zero, so the plasmon can be many eV wide, and another zero could have counted. Its energy hasn't been tested against measurement."], "caution": "The crystal's structure or ground state is in some doubt; see the notes after the results.", "values": {"unscreened_plasma_energy_of_free_electrons_eV": 2.63, "least_unscreened_plasma_energy_over_polarisations_eV": 1.81, "polarisation_of_plasmon_and_onset": "across c", "lowest_plasmon_eV": 17.62, "interband_onset_eV": null, "reflectance_percent": {"450 nm": 57, "550 nm": 58, "633 nm": 64, "650 nm": 65}, "permittivity_at_633_nm": {"ε1": -8.2, "ε2": 27}, "interband_ε2": {"0.5 eV": 50, "0.75 eV": 55, "1 eV": 40, "1.25 eV": 44, "1.5 eV": 57, "2 eV": 26, "3 eV": 16, "5 eV": 8.2}, "plasmonic_quality_−ε1/ε2_at_633_nm": 0.3, "colour_CIELAB": {"L*": 81, "a*": 3, "b*": 3, "C*": 4}, "sunlight_absorbed_by_an_opaque_piece_percent": 38, "daylight_through_a_10_nm_film_percent": 19, "width_of_hyperbolic_range_eV": 0.0, "absorption_of_a_small_sphere_in_water_um2_per_um3": {"400 to 700 nm": 13, "700 to 1350 nm": 2.7}, "mean_interband_ε2_from_800_to_2500_nm": 49}, "structure": {"cell": {"a": 3.554, "c": 10.707}, "sites": [["Ti", "1a", 0, 0, 0], ["Ni", "1c", 0.5, 0.5, 0], ["Ni", "2e", 0, 0.5, 0.5], ["Ni", "2h", 0.5, 0.5, 0.3354], ["Ni", "4i", 0, 0.5, 0.1673], ["As", "2g", 0, 0, 0.333]], "relaxed_in": "r²SCAN", "starting_structure": "a calculated one from the Alexandria database"}, "ground_state": {"method": "r²SCAN", "program": "dft", "energy_above_hull_meV_per_atom": 52, "magnetic_order": "ferromagnetic", "kind_of_order_is_decided_in_this_method": false}, "notes_on_the_results": {"notes": ["The free electrons' plasma energy is 2.63 eV (2.9 across c and 1.8 along c). The plasmon is given for light polarised across c, where the crystal conducts best. That polarisation's ε₁ first rises through zero at 0.40 eV, but with an ε₂ of 59 that is too damped to count as a plasmon. The lowest zero that is sharp, or has little loss, is the plasmon at 17.62 eV.", "Up to 8 eV, the mean ε₂ of the transitions between bands has a local peak of 58 at 1.5 eV. For light polarised across c, the ε₂ of the transitions between bands is already over 1 at 0.3 eV, the lowest energy that is looked at, so no onset is given. A clear window, in which it stays under 1 just above the plasmon, is looked for only where the plasmon lies under 5 eV.", "At 633 nm, depending on the polarisation, it reflects 66% across c and 61% along c, a contrast of 5 points.", "The absorption of a small sphere of it in water has no strong, clear peak between 0.5 and 5 eV, but rises to 64 μm² per μm³ by 5 eV. The sphere's plasmon needs ε₁ near −3.5 and a small ε₂.", "From 6.61 eV to 6.85 eV, ε₁ is negative for one polarisation and positive for another, and that is the widest of several such stretches. But to count as hyperbolic it has to be larger in size than ε₂ in both, and no such range is 0.05 eV wide. Within that stretch it comes nearest at 6.72 eV, where ε is −2.0 + 5.7i across c and 0.39 + 5.7i along c.", "The remaining notes are on the crystal's structure and ground state.", "The magnetic order is undecided, since the lowest states are too close to rank with confidence. DFT often gives a metal weak moments that the real one lacks, so this one's may not be real."]}, "run_times": {"this_property": ["r²SCAN single point with independent-particle optics (12 atoms, 784 k-points, 196-point k-mesh for the optics, 201 bands, k·p interpolation between the k-points, spin-polarised): 64 s on 16 vCPUs (AMD EPYC)."]}}